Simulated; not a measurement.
{"formula": "MgHf3Pd4", "space_group": "P4/mmm", "property": "plasma frequency and Fermi velocity", "method": {"name": "r²SCAN", "program": "The DFT code and BoltzTraP2 26.3.1", "known_error": "In our tests on 28 metals, its plasma frequencies missed the measured ones by 13% in the median and were mostly too high, most of all in the magnets Fe and FeSn, at 1.7 and 2.6 times the measured."}, "notes": ["BoltzTraP2 interpolated the bands from 904 irreducible k-points. The sums over the Fermi surface are at 300 K, without spin–orbit coupling. The plasma frequency is Drude's, unscreened. All electrons are taken to have one mean free path λ, which isn't calculated. Correlations that make electrons heavier are left out."], "values": {"plasma_frequency_eV": 5.27, "rms_fermi_velocity_1e5_m_per_s": 5.07, "resistivity_times_mean_free_path_1e-16_ohm_m2": 9.4, "lowest_plasma_frequency_eV": 5.16, "highest_plasma_frequency_eV": 5.49, "resistivity_times_mean_free_path_along_best_axis_1e-16_ohm_m2": 8.92, "resistivity_times_mean_free_path_along_worst_axis_1e-16_ohm_m2": 9.67}, "structure": {"cell": {"a": 4.686, "c": 6.457}, "sites": [["Mg", "1a", 0, 0, 0], ["Hf", "1b", 0, 0, 0.5], ["Hf", "1c", 0.5, 0.5, 0], ["Hf", "1d", 0.5, 0.5, 0.5], ["Pd", "4i", 0, 0.5, 0.2549]], "relaxed_in": "r²SCAN", "starting_structure": "a calculated one from the Alexandria database"}, "ground_state": {"method": "r²SCAN", "program": "dft", "energy_above_hull_meV_per_atom": 58, "magnetic_order": "none"}, "notes_on_the_results": {"notes": ["The plasma frequency is 5.16 eV in the ab plane and 5.49 along c, with a root mean square of 5.27. On their own k-mesh, these sums have 0.73 states per eV and atom at the Fermi level.", "The resistivity times λ is 9.67 × 10⁻¹⁶ Ω m² in the ab plane and 8.92 along c, with a harmonic mean of 9.40."]}, "run_times": {"this_property": ["r²SCAN single point with band energies, 2 runs (8 atoms, 294 k-points): 14 s (bands at 60 k-points) and 22 s (bands at 144 k-points) on 4 vCPUs (AMD EPYC).", "r²SCAN single point with band energies, 5 runs (8 atoms, 294 k-points): from 11 s (bands at 356 k-points) to 19 s (bands at 904 k-points) on 16 vCPUs (AMD EPYC), summing to 76 s.", "BoltzTraP2, band interpolation and Boltzmann transport, 4 runs (8 atoms, 7 bands): from 6 s (60 irreducible k-points) to 11 s (904 irreducible k-points) on 4 vCPUs (AMD EPYC), summing to 31 s.", "Together these used 25 vCPU-minutes."]}}